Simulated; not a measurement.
{"formula": "Ge", "space_group": "Fd-3m", "property": "relaxed structure and ground state", "method": {"name": "r²SCAN", "program": "dft", "in_general": "The crystal is relaxed with density functional theory in a plane-wave PAW code, using r²SCAN, a meta-GGA functional, with spin. DFT starts from a learned potential's guess (PET-MAD or PET-OMat) where that lies near the starting structure, and from the starting structure too where the guess goes far. A few collinear magnetic orders are tried wherever a moment survives, and the relaxation keeps the starting symmetry unless such an order lowers it. All this is at 0 K, for perfectly ordered crystals, without zero-point energy, spin–orbit coupling, a Hubbard U or long-range dispersion forces."}, "structure": {"origin_choice": 2, "cell": {"a": 5.673}, "sites": [["Ge", "8a", 0.125, 0.125, 0.125]], "relaxed_in": "r²SCAN", "starting_structure": "a measured one from the Crystallography Open Database", "before_relaxation": {"space_group": "Fd-3m", "origin_choice": 2, "cell": {"a": 5.658}, "sites": [["Ge", "8a", 0.125, 0.125, 0.125]]}}, "values": {"volume_Å3_per_atom": 22.82, "density_g_per_cm3": 5.29, "formation_energy_eV_per_atom": 0.001, "cohesive_energy_eV_per_atom": 3.88, "band_gap_eV": 0.37, "least_direct_gap_eV": 0.37, "magnetic_order": "none"}, "measured": ["Measured at 298 K: a = 5.658 Å (Hom et al., Journal of Applied Crystallography, 1975; COD 9011999). The relaxed volume is 0.8% larger."], "notes_on_the_results": {"notes": ["Relaxed Ge: space group Fd-3m, 2 atoms in the primitive cell, 22.82 Å³ per atom, 5.29 g/cm³", "Neighbours: Ge has 4 Ge at 2.46 Å [tetrahedron].", "Formation energy: 0.001 eV per atom, from Ge (space group Fd-3m).", "Magnetism: no moments survive from a start with parallel spins.", "Band gap (r²SCAN): 0.37 eV, direct, at Γ."]}, "run_times": {"this_calculation": ["r²SCAN single point, 2 runs (2 atoms): 1 s (9×9×9 k-mesh) and 2 s (6×6×6 k-mesh, spin-polarised) on 4 vCPUs (Intel Xeon 6975P-C).", "r²SCAN relaxation (2 atoms, 7×7×7 k-mesh, 4 steps): 2 s on 4 vCPUs (Intel Xeon 6975P-C).", "r²SCAN single point with band energies, 3 runs (2 atoms, 8×8×8 k-mesh): from 3 s (bands at 13 k-points) to 4 s (bands at 9 k-points) on 4 vCPUs (Intel Xeon), summing to 11 s.", "Together these used 64 vCPU-seconds."]}}